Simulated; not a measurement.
{"formula": "Ce2Fe12Co5", "space_group": "R-3m", "property": "plasma frequency and Fermi velocity", "method": {"name": "r²SCAN", "program": "The DFT code and BoltzTraP2 26.3.1", "known_error": "In our tests on 28 metals, its plasma frequencies missed the measured ones by 13% in the median and were mostly too high, most of all in the magnets Fe and FeSn, at 1.7 and 2.6 times the measured."}, "notes": ["BoltzTraP2 interpolated the bands from 1794 irreducible k-points. The sums over the Fermi surface are at 300 K, without spin–orbit coupling. The plasma frequency is Drude's, unscreened. All electrons are taken to have one mean free path λ, which isn't calculated. Correlations that make electrons heavier are left out.", "These are the figures of the magnetic order that is given, and can change much with that order.", "Where Ce's 4f states lie at the Fermi level, their correlation can make the real velocity and plasma frequency far lower.", "The remaining notes are on the crystal's structure and ground state.", "r²SCAN leaves the 4f electron of trivalent Ce at the Fermi level, which can make an insulator a metal. A partly filled 4f shell has several states in r²SCAN, and a calculation can end in one that is up to 0.1 eV per atom above the lowest. r²SCAN puts the magnetic metals Cr, Fe and Co too low in energy beside many of their compounds, so one that has been made can seem unstable, most of all where that element is among its competing phases.", "r²SCAN can give a metal moments that are too large, or that the real one lacks, and can choose the wrong order."], "values": {"plasma_frequency_eV": 3.06, "rms_fermi_velocity_1e5_m_per_s": 2.23, "resistivity_times_mean_free_path_1e-16_ohm_m2": 18.2, "lowest_plasma_frequency_eV": 3.04, "highest_plasma_frequency_eV": 3.07, "resistivity_times_mean_free_path_along_best_axis_1e-16_ohm_m2": 18.1, "resistivity_times_mean_free_path_along_worst_axis_1e-16_ohm_m2": 18.4, "spin_polarisation_of_current_percent": 77}, "structure": {"cell": {"a": 8.492, "c": 12.457}, "sites": [["Ce", "6c", 0, 0, 0.3478], ["Fe", "18f", 0.293, 0, 0], ["Fe", "18h", 0.1622, 0.8378, 0.1741], ["Co", "6c", 0, 0, 0.0922], ["Co", "9d", 0.5, 0, 0.5]], "relaxed_in": "r²SCAN", "starting_structure": "a calculated one from the Materials Project"}, "ground_state": {"method": "r²SCAN", "program": "dft", "energy_above_hull_meV_per_atom": 125, "magnetic_order": "ferrimagnetic"}, "notes_on_the_results": {"notes": ["The plasma frequency is 3.07 eV in the ab plane and 3.04 along c, with a root mean square of 3.06.", "The resistivity times λ is 18.1 × 10⁻¹⁶ Ω m² in the ab plane and 18.4 along c, with a harmonic mean of 18.2.", "The mean plasma frequency is 2.88 eV for the majority spin and 1.03 eV for the minority spin, which add in squares. In these sums the two spins have 0.15 and 0.83 states per eV and atom, with root-mean-square velocities of 5.37 and 0.82 × 10⁵ m/s. With one relaxation time, the current's spin polarisation is 77%, in favour of the majority spin."]}, "run_times": {"this_property": ["r²SCAN single point with band energies, 23 runs (19 atoms, 400 k-points, spin-polarised): from 37 s (bands at 50 k-points) to 99 s (bands at 224 k-points) on 16 vCPUs (AMD EPYC), summing to 30 min.", "BoltzTraP2, band interpolation and Boltzmann transport, 5 runs (19 atoms): from 7 s (25 bands, 50 irreducible k-points) to 34 s (26 bands, 1,794 irreducible k-points) on 4 vCPUs (AMD EPYC), summing to 74 s.", "Together these used 8.2 vCPU-hours."]}}